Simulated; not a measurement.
{"formula": "MnSiPO", "space_group": "Pmc2_1", "property": "electronic permittivity and Born charges", "method": {"name": "HSE06 perturbation theory, with the ions held, on the structure from r²SCAN, in its magnetic order", "program": "dft", "known_error": "In our tests of HSE06 on 15 magnetic insulators, beside four in which it gave no value or didn't finish, the electronic permittivity was typically 6% from the measured one, and no crystal's mean error was much over 10%, except in two compounds of Eu, whose values were 20 and 51% too high."}, "notes": ["The indices and the reflectance, at normal incidence, hold well below the gap and above the vibrations, and the polarisability is by Clausius and Mossotti's relation. A single permittivity is a mean over directions, and the single index and the reflectance follow from the mean electronic permittivity. The principal indices are listed lowest first, and the birefringence is their spread.", "Tensors have x along a and y in the plane of a and b, and a Born tensor is that of the atom at its site's listed position, with a row for each direction of the field. An element's sites are numbered in the structure's order.", "The structure's stability wasn't tested in HSE06.", "The remaining notes are on the crystal's structure and ground state.", "The crystal's relaxation began in space group Pmc2_1 with 8 atoms in the primitive cell, and didn't keep that symmetry.", "r²SCAN can choose the wrong magnetic order, or give one to a crystal that really has none."], "caution": "Some of these results are doubtful; see the notes after them.", "values": {"electronic_permittivity": 10.3, "refractive_index": 3.21, "principal_refractive_indices": [2.647, 3.29, 3.616], "birefringence": 0.969, "reflectance_below_the_gap": 0.276, "electronic_polarisability_Å3_per_formula_unit": 11.8, "electronic_permittivity_tensor": [[10.8, 0, 0], [0, 7.01, 0], [0, 0, 13.1]], "born_charges_e": [{"site": "Mn", "mean": 0.65, "tensor": [[-0.09, 0.16, 0], [-0.24, 0.68, -0.04], [-0.19, -0.24, 1.35]]}, {"site": "Si1", "mean": 3.55, "tensor": [[1.92, 0, 0], [0, 5.25, -0.28], [0, 0.98, 3.47]]}, {"site": "Si2", "mean": 3.85, "tensor": [[5.2, 0, 0], [0, 4.53, -1.05], [0, 0.23, 1.83]]}, {"site": "P", "mean": -1.47, "tensor": [[-1.84, 0.46, -0.05], [-0.13, -1.13, 0.04], [-0.18, -0.15, -1.42]]}, {"site": "O1", "mean": -2.56, "tensor": [[-0.73, 0, 0], [0, -4.64, 1.74], [0, 0.82, -2.32]]}, {"site": "O2", "mean": -3.2, "tensor": [[-2.53, 0, 0], [0, -4.23, 1.82], [0, 1.56, -2.84]]}]}, "structure": {"cell": {"a": 7.166, "b": 7.997, "c": 4.576}, "sites": [["Mn", "4c", 0.1845, 0.0921, 0.9958], ["Si", "2a", 0, 0.3748, 0.4109], ["Si", "2b", 0.5, 0.378, 0.4162], ["P", "4c", 0.2513, 0.2144, 0.4984], ["O", "2a", 0, 0.4416, 0.073], ["O", "2b", 0.5, 0.4377, 0.0746]], "relaxed_in": "r²SCAN", "starting_structure": "a calculated one from the Open Quantum Materials Database"}, "ground_state": {"method": "r²SCAN", "program": "dft", "energy_above_hull_meV_per_atom": 342, "magnetic_order": "antiferromagnetic"}, "notes_on_the_results": {"notes": ["Where the gap without exact exchange is narrow or closed, as it is here, HSE06's electronic permittivity can be far off.", "The remaining notes are on the crystal's structure and ground state.", "Against the structure on which the magnetic orders were first compared, the lowest one's relaxation strains the crystal by up to 2.9% and shifts atoms by up to 0.46 Å.", "Without a U, the gap in r²SCAN of a compound with moments on an open d shell can be several times too narrow."]}, "run_times": {"this_property": ["HSE06 single point (16 atoms, 45 k-points, spin-polarised): 35 s on 16 vCPUs (AMD EPYC).", "HSE06 DFPT permittivity and Born charges with their ground state (16 atoms, 45 k-points, 480-point k-mesh for the field's response in a reduced basis, 576-point k-mesh for the sum of the electric susceptibility, 12-point k-mesh for the exact exchange in that response, spin-polarised): 2.2 h on 32 vCPUs (Intel Xeon).", "Together these used 72 vCPU-hours."]}}